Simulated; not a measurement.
{"formula": "Y6Ge2C", "space_group": "P2_1/c", "property": "electric field gradients and quadrupole couplings", "method": {"name": "r²SCAN", "program": "dft", "known_error": "In our tests on 74 crystals, none a known magnet or with a U, 83 quadrupole couplings lay typically 10% from the measured ones, but small ones can be far off, and in four salts with nearly degenerate d orbitals Fe's Mössbauer splittings were mostly 1.6 to 3 times too large."}, "notes": ["The gradients are for atoms at rest. Vzz is the tensor's principal value of largest size. A coupling is the size of eQVzz/h, for the isotope's tabulated quadrupole moment Q (Stone, IAEA, INDC(NDS)-0833, 2021). A site's number counts its element's sites in the structure's order.", "The gradients are those of the magnetic state, whose order, uneven filling of the orbitals or slight distortion can give a site a gradient or an asymmetry that the structure's symmetry forbids. Where it makes a site's atoms differ, the largest is given. An NQR line leaves out the hyperfine field of that order, which would split it.", "The remaining notes are on the crystal's structure and ground state.", "r²SCAN can give a metal moments that are too large, or that the real one lacks, and can choose the wrong order."], "caution": "Some of these results are doubtful; see the notes after them.", "structure": {"cell": {"a": 6.355, "b": 7.513, "c": 11.311, "beta": 122.34}, "sites": [["Y", "4e", 0.1213, 0.0328, 0.2448], ["Y", "4e", 0.2038, 0.6968, 0.0542], ["Y", "4e", 0.3749, 0.1684, 0.0549], ["Ge", "4e", 0.313, 0.1105, 0.7512], ["C", "2a", 0, 0, 0]], "relaxed_in": "r²SCAN", "starting_structure": "a calculated one from the Alexandria database"}, "values": {"sites": {"Y1": {"Vzz_1e21_V_per_m2": 8.77, "asymmetry": 0.75}, "Y2": {"Vzz_1e21_V_per_m2": -8.36, "asymmetry": 0.53}, "Y3": {"Vzz_1e21_V_per_m2": -4.75, "asymmetry": 0.17}, "Ge": {"Vzz_1e21_V_per_m2": -5.17, "asymmetry": 0.47, "Vzz_axis": "at 36° to its shortest bond (to Y)", "isotope": "73Ge", "quadrupole_coupling_size_MHz": 24.5, "highest_NQR_line_MHz": 4.01}, "C": {"Vzz_1e21_V_per_m2": -0.59, "asymmetry": 0.58}}}, "ground_state": {"method": "r²SCAN", "program": "dft", "energy_above_hull_meV_per_atom": 12, "magnetic_order": "ferromagnetic", "kind_of_order_is_decided_in_this_method": false}, "notes_on_the_results": {"notes": ["By Löwdin's projections, Ge's p orbital along the axis of Vzz holds 1.17 electrons, and the two across it 1.13 each on average. These counts move charge from anions to cations, so they compare only between sites with like neighbours, and to about 0.03 electron. In our tests an imbalance of under 0.2 electron followed the gradient poorly.", "At Y1, Y2, Y3 and C, a coarser mesh of k-points may change the gradient by up to a quarter, or by 0.04 × 10²¹ V/m² where it is small."]}, "run_times": {"this_property": ["r²SCAN single point with electric field gradients, 2 runs (18 atoms, spin-polarised): 96 s (200 k-points) and 2.5 min (420 k-points) on 16 vCPUs (AMD EPYC).", "r²SCAN single point (18 atoms, 200 k-points, spin-polarised): 1.9 min on 16 vCPUs (AMD EPYC).", "Together these used 97 vCPU-minutes."]}}